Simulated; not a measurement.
{"formula": "NbO(AsO4)", "space_group": "P4/n", "property": "point defect", "of": {"defect": "Cl on O's site", "site": ["O", "2c", 0.25, 0.25, 0.7257]}, "method": {"name": "r²SCAN supercell at one k-point, searched from several starting structures in PBEsol, relaxed in VASP, given its energies by single points in our DFT code, corrected for its size, and set against HSE06's band edges", "program": "VASP 6.6.1 for the supercells' structures, with our DFT code for their energies, our DFT code for the band edges and the permittivity, and pydefect 0.10.1 for the correction", "known_error": "Twenty donors' levels were 0.15 eV from measured ones on average, but the seven deeper than 0.1 eV were 0.4 off and the worst 1.4; formation energies were 0.5 eV off for Schottky and Frenkel pairs, nearly all in halides, and a like calculation of neutral oxygen vacancies was 0.8 eV off. All those tests but the oxygen vacancies' had VASP's energies for the supercells, and not our DFT code's. The cells weren't relaxed again in our DFT code, which would usually change the energies only slightly. A capture's relaxation and emission peak are more sensitive to that."}, "notes": ["Only the nearest neighbours are listed, so longer bonds may be left out. In such a compound of Nb, HSE06's gap may be too wide as well as too narrow, and the levels' depths err with it. The edges' error also passes into the formation energies of charged states, and of those with a shallow or localised carrier.", "The remaining notes are on the crystal's structure and ground state.", "In a wide-gap oxide of Ti, V, Nb, Ta, Mo or W, the gap in r²SCAN is typically 0 to 15% below the measured edge of absorption, by our tests."], "caution": "Some of these results are doubtful; see the notes after them.", "structure": {"origin_choice": 2, "cell": {"a": 6.569, "c": 4.083}, "sites": [["Nb", "2c", 0.25, 0.25, 0.2932], ["As", "2a", 0.25, 0.75, 0], ["O", "2c", 0.25, 0.25, 0.7257], ["O", "8g", 0.0464, 0.6974, 0.7675]], "relaxed_in": "r²SCAN", "starting_structure": "a calculated one, made by putting other elements into a structure from the Materials Project or the Crystallography Open Database and relaxing it with the learned potential PET-OMat"}, "values": {"host_band_gap_eV": 4.83, "stable_charges": [1, 0], "further_charges_may_be_stable": true, "transition_levels": [{"charges": "+1/0", "above_valence_band_eV": 4.05, "below_conduction_band_eV": 0.79, "kind": "electron localised at the defect"}], "formation_energy_with_fermi_level_at_valence_band_top_eV": {"+1": -1.54, "0": 2.51}, "formation_energy_with_fermi_level_in_mid_gap_eV": 0.87, "growth_for_these_energies": {"favours_the_defect": "most", "chemical_potentials_from_elements_at_0_K_eV": {"Cl": -1.2, "O": -1.45}, "in_equilibrium_with": ["Cl₂ gas at 1000 K and 1 bar", "solid Nb₉O₂₁(AsO₄) from the Materials Project", "solid As₂O₃ from the Materials Project"]}, "unpaired_electrons": {"+1": 0, "0": 1}, "capture_of_a_carrier": {"charge_before": 0, "captures": "hole", "zero_phonon_line_eV": 4.05, "relaxation_energy_eV": 0.57, "mean_phonon_energy_meV": 101, "huang_rhys_factor": 5.6, "classical_barrier_to_nonradiative_capture_eV": 5.37, "emission_peak_if_radiative_eV": 3.48, "emission_width_at_300_K_eV": 0.58}}, "ground_state": {"method": "r²SCAN", "program": "our DFT code", "energy_above_hull_meV_per_atom": 0, "magnetic_order": "none"}, "notes_on_the_results": {"notes": ["Charges from +1 to −1 were calculated, in a supercell of 84 atoms whose images lie 10.1 Å apart. There, at one mean-value k-point, away from Γ, VASP relaxed eight defect structures with PBEsol, and then, with r²SCAN, the best at each charge that the defect held. A relaxation stops, often at its first step in the second functional, once it is predicted to gain under 4 meV more in the first or 8 meV in the second, and that gain is counted. One that runs out of steps may have up to 50 meV left. The size correction (after Kumagai and Oba) uses a static permittivity of 7.8 to 16.2 by axis. Of two sites it is on the one that is lowest at a charge of +1, by 0.87 eV in PBEsol. Its other charges were started only there, and on another site its levels may differ.", "Aligned by the mean electrostatic potential, HSE06's valence-band top lies 0.76 eV below r²SCAN's, and its conduction-band bottom 0.46 eV above r²SCAN's, whose gap is 3.61 eV with the supercell's settings. Unless it is said below, a deep level stays put while those edges move, so its depth changes by that edge's shift.", "The formation energies and levels are from single points in our DFT code with r²SCAN, at the same k-point, on the structures that VASP relaxed: the perfect cell's and the defect's at a charge of +1, and also as the trapped electron distorts it. The elements' energies are our DFT code's too, as the chemical potentials are. The structures, the spins, the orbitals that decide which states count and the relaxation that follows a capture are VASP's. So are r²SCAN's own gap and band edges above, and the energy by which the perfect crystal traps a carrier, which therefore compares only roughly with the energies here.", "At the level (+1/0) the electron is localised on a single Nb (one with 6 O neighbours). Its energy is taken from the orbital that it fills, in the distorted cell with that orbital empty, since r²SCAN would spread it out, and moves with the conduction-band bottom from r²SCAN to HSE06. It isn't known whether the defect can turn negative, since no starting structure put a second electron into the first one's distortion.", "At a charge of +1, it has 2 Nb at 2.39 to 2.50 Å, where O had 2 Nb at 1.77 to 2.32 Å. At a charge of 0 the defect has the localised electron. 57% of its orbital is on one Nb, with 26% in all on two more Nb nearby. The first Nb's 6 bonds to O, of 1.97 to 2.00 Å, lengthen by between 0.01 and 0.06 Å.", "At a charge of 0 the defect can capture a hole from the valence-band top, which frees 4.05 eV. The atoms then move, by 0.9 amu^½ Å in mass-weighted distance, and give 0.57 eV to phonons, so the emission peaks at 3.48 eV. Of that relaxation, 0.30 eV is the correction for the cell's size, mostly for the ions' polarisation beyond it. The motion and its forces are only those within the cell. By the forces that set off that motion, the phonons' mean energy is 101 meV, and so the Huang–Rhys factor is 5.6. That makes the band 0.56 eV wide at half its height in the cold, and 0.58 eV at 300 K. The two states' parabolas cross 5.4 eV up, which is the classical barrier to capture without light. Any error in HSE06's gap passes into these energies. Stiff modes rule the phonons' mean energy, so the Huang–Rhys factor is a lower bound. The hole is taken from its band's edge, though by this method it first traps itself in this crystal, by 0.60 eV, which would lower the zero-phonon line by as much. In our tests in GaN, this method's emission peaks were 0.15 to 0.9 eV too low.", "At a charge of −1 the extra electrons spread widely from each of the search's usual starting structures that settled in PBEsol, whose conduction band lies too low. So two distorted starting structures were relaxed again at a k-point where that band lies 0.44 eV higher. None gave a settled structure with those electrons localised in the gap. A DX centre isn't ruled out.", "By this method an electron also traps itself in the perfect crystal, by 0.21 eV, so no more than the rest of its depth binds it to the defect.", "Cl₂ and O₂ are taken as no richer than at 1000 K and 1 bar, and all else is at 0 K. With the Fermi level less than 1.54 eV above the valence-band top its energy is below zero, so it would form until it had pushed the Fermi level back."]}, "run_times": {"this_property": ["Our DFT code, r²SCAN single point, 4 runs: from 6 s (14 atoms, 48 k-points) to 47 s (84 atoms, 1 k-point) on 4 vCPUs, summing to 94 s.", "Our DFT code, HSE06 single point with band energies (14 atoms, 45 k-points, bands at 2 k-points): 24 s on 16 vCPUs (Intel Xeon).", "Our DFT code, r²SCAN single point with band energies (14 atoms, 128 k-points, bands at 4 k-points): 11 s on 4 vCPUs (Intel Xeon).", "Our DFT code, r²SCAN DFPT Γ-point phonons, permittivity and Born charges with their ground state (14 atoms, 48 k-points, further k-points of its own for the field's response): 87 s on 4 vCPUs (AMD EPYC).", "pydefect, finite-size charge corrections, 14 runs: 2 to 4 s each on 4 vCPUs, summing to 34 s.", "Our DFT code, r²SCAN single point with band energies (14 atoms, 128 k-points, bands at 16 k-points): 25 s on 4 vCPUs (Intel Xeon).", "Its runs, timed or not, include those on the perfect crystal, and any on an element, but not those behind its hull of competing phases."]}}